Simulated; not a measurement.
{"formula": "NbMnCoIr", "space_group": "Pmmm", "property": "plasma frequency and Fermi velocity", "method": {"name": "r²SCAN", "program": "The DFT code and BoltzTraP2 26.3.1", "known_error": "In our tests on 28 metals, its plasma frequencies missed the measured ones by 13% in the median and were mostly too high, most of all in the magnets Fe and FeSn, at 1.7 and 2.6 times the measured."}, "notes": ["BoltzTraP2 interpolated the bands from 540 irreducible k-points. The sums over the Fermi surface are at 300 K, without spin–orbit coupling. The plasma frequency is Drude's, unscreened. All electrons are taken to have one mean free path λ, which isn't calculated. Correlations that make electrons heavier are left out.", "These are the figures of the magnetic order that is given, and can change much with that order.", "The remaining notes are on the crystal's structure and ground state.", "r²SCAN puts the magnetic metals Cr, Fe and Co too low in energy beside many of their compounds, so one that has been made can seem unstable, most of all where that element is among its competing phases.", "r²SCAN can give a metal moments that are too large, or that the real one lacks, and can choose the wrong order."], "caution": "The crystal's structure or ground state is in some doubt; see the notes after the results.", "structure": {"cell": {"a": 4.347, "b": 3.106, "c": 4.299}, "sites": [["Nb", "1a", 0, 0, 0], ["Mn", "1d", 0.5, 0, 0.5], ["Co", "1f", 0.5, 0.5, 0], ["Ir", "1g", 0, 0.5, 0.5]], "relaxed_in": "r²SCAN", "starting_structure": "a calculated one from the Alexandria database"}, "values": {"plasma_frequency_eV": 4.51, "rms_fermi_velocity_1e5_m_per_s": 5.07, "resistivity_times_mean_free_path_1e-16_ohm_m2": 12.9, "lowest_plasma_frequency_eV": 3.74, "highest_plasma_frequency_eV": 5.06, "resistivity_times_mean_free_path_along_best_axis_1e-16_ohm_m2": 10.5, "resistivity_times_mean_free_path_along_worst_axis_1e-16_ohm_m2": 17.8, "spin_polarisation_of_current_percent": 48}, "ground_state": {"method": "r²SCAN", "program": "dft", "energy_above_hull_meV_per_atom": 73, "magnetic_order": "ferromagnetic"}, "notes_on_the_results": {"notes": ["The plasma frequency is 5.06 eV along c, 4.63 along b and 3.74 along a, with a root mean square of 4.51.", "The resistivity times λ is 10.5 × 10⁻¹⁶ Ω m² along c, 12.2 along b and 17.8 along a, with a harmonic mean of 12.9.", "The mean plasma frequency is 3.88 eV for the majority spin and 2.29 eV for the minority spin, which add in squares. In these sums the two spins have 0.35 and 0.09 states per eV and atom, with root-mean-square velocities of 4.92 and 5.61 × 10⁵ m/s. With one relaxation time, the current's spin polarisation is 48%, in favour of the majority spin.", "The remaining notes are on the crystal's structure and ground state.", "The crystal's relaxation moved far from the starting structure."]}, "run_times": {"this_property": ["r²SCAN single point with band energies, 3 runs (4 atoms, 3,630 k-points, spin-polarised): from 14 s (bands at 216 k-points) to 20 s (bands at 320 k-points) on 16 vCPUs (AMD EPYC), summing to 52 s.", "BoltzTraP2, band interpolation and Boltzmann transport, 2 runs (4 atoms, 13 bands): 16 s (216 irreducible k-points) and 20 s (540 irreducible k-points) on 4 vCPUs (AMD EPYC).", "Together these used 16 vCPU-minutes."]}}